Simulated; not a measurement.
{"property": "formation energy and charge levels of a defect in a 2D semiconductor or insulator", "host": "monolayer GeS (puckered)", "formula": "GeS", "defect": "an adatom of Ti", "symbol": "Ti_ad", "series": ["Adatoms on monolayer GeS, with what is put in changing", "Monolayers with Ti as an adatom, with the host changing"], "method": "Plane-wave PAW DFT in our DFT code, on a free-standing monolayer that repeats only in its plane, with no symmetry and no vibrations. r²SCAN+rVV10 made 159 rough relaxations in a cell of 48 sites at one k-point, from different sites, remade bonds, random moves and net spins, and from the lowest neutral shapes among 120 relaxations in the learned potential PET-MAD and in another. r²SCAN+rVV10 relaxed the lowest few at each charge in the main cell of 100 sites at Γ, and HSE06, which has no dispersion here, relaxed the lowest few of those, and each charge's shape at the next. r²SCAN+rVV10 also tried HSE06's lowest. rev-vdW-DF2 relaxed only r²SCAN+rVV10's lowest, or failing that HSE06's. Each of these three functionals has its own lattice, which is held. Forces were brought under 0.025 eV/Å. The charges from −2 to +2 were tried. The screened hybrid is a single point on HSE06's structure. It is r²SCAN with a share of exact exchange that follows the sheet's calculated screening, from 12% at short range to 100% at long range. Spin–orbit coupling is only in the values that name it, which are single points with any moment along the normal. Each listed charge's lowest state in the main cell was tested by our DFT code's search for lower electronic states. A charged cell is corrected to a lone defect by our own form of the dielectric-slab correction (after Komsa and others, Phys. Rev. X 4, 031044), with r²SCAN+rVV10's static polarisabilities and the far atoms' potentials.", "lab_check_and_known_error": "This kind missed its lab check for levels, sites and ionisation energies, and passed it for the type of doping. The levels were measured by tunnelling in Mo and W dichalcogenides on substrates, while these sheets are free, and are themselves uncertain by 0.1 to 0.35 eV. With spin–orbit shifts added, HSE06's one-electron levels missed 21 measured depths by 0.30 eV on average (14% of the gap, against a mark of 10%), mostly by being shallower, and ordered 87% of clearly different pairs rightly. Its charge transition levels missed 12 by 0.29 eV (15%), the screened hybrid's by 0.27 (14%), and both ordered only 55% rightly. HSE06 had the measured type of doping in 24 of 26 cases, and the site, shape or spin in 10 of 14, some of them measured on thicker crystals, and two hosts' ionisation energies missed by 3% on average. Before doubtful measurements were set aside those were 25 of 29, 10 of 15 and, for three hosts, 6%. No formation energy was checked against a measurement. In r²SCAN+rVV10, and mostly in Mo and W dichalcogenides, a cell about twice as large moved formation energies and levels by 0.02 eV on average (under 1% of the mean energy or gap), though a shallow carrier's can move by 0.2. In that functional VASP repeated 49 formation energies to 0.02 eV on average (0.7% of their mean size), and 99 levels to under 0.01 eV (0.3% of the gap). In 59 cases from across this kind, a search with three times the starts found an HSE06 state that was over 0.1 eV lower (4% of a typical gap) at 10 of 195 charges, by up to 0.85 eV, though at none in a Mo or W dichalcogenide.", "definitions": "A defect counts as named while its guests stay near their sites and no other atom leaves its own by most of a bond. Other defects of the same atoms, such as swaps, weren't searched in full. Charge transition levels are thermodynamic, between the lowest shapes and spins found at each charge, and include the weakly screened energy of charging a sheet in vacuum. Of the band gaps, only the screened hybrid's and G₀W₀'s have that energy too, so a level just beyond another method's edge (a negative depth) can be inside a free sheet's gap. The screened hybrid's depths can be a few tenths of an eV too large, as its gap is mostly wider than G₀W₀'s and lacks spin–orbit coupling. A substrate or a dielectric would narrow the gap, and make donors and acceptors shallower. A carrier spreads over the cell if its mean weight on the outer half of the atoms is over 60% of that on all. A charge that is only such a carrier isn't counted, and a method that doesn't hold a charge has no value for its levels. A defect that is positive at mid-gap acts as a donor, and one that is negative as an acceptor, while a neutral one may still be a deep trap. There two charges are given where a level lies within 0.1 eV, and a neutral defect's spread carrier counts as given up. The screening length is 2π times the in-plane polarisability. One-electron levels are Kohn–Sham eigenvalues above that method's valence band, aligned by the far atoms with no charge correction. They're among the ten bands on either side of the last filled one, less those that spread over the cell. Without spin or spin–orbit coupling each holds two electrons. HSE06's solid reservoirs have r²SCAN+rVV10's cells, which are scaled to its own minimum unless they hold layers, chains or molecules. In a limit that is rich in one of the host's elements, the monolayer sets the other's, and no further compound is considered. A method in which the monolayer is unstable against its elements has no such limits. Heights count from the bent sheet, and nearest atoms are in Å from the defect's middle, with z along the normal. Moments are Hirshfeld's. A small v is a vacancy.", "notes": ["In HSE06 and r²SCAN+rVV10 neutral Ti_ad is metastable, since the same atoms are lower as another defect, which is described at the end. No barrier between them was calculated, and no other neutral value is of that form.", "At the charge +2 the atoms ended as another defect than HSE06's, or didn't settle, in rev-vdW-DF2, so those values are left out.", "In HSE06 the level to the charge -2 lies well inside the conduction band, and isn't listed."], "host_values": {"lattice_constants_Å": {"HSE06": [3.543, 4.653], "r²SCAN+rVV10": [3.533, 4.606], "rev-vdW-DF2": [3.67, 4.376]}, "bonds_in_HSE06_Å": {"Ge–S": [2.4, 2.41]}, "band_gap_eV": {"HSE06": 2.46, "screened hybrid": 3.46, "r²SCAN+rVV10": 1.98, "rev-vdW-DF2": 1.65, "r²SCAN+rVV10 with spin–orbit coupling": 1.96, "G₀W₀ from r²SCAN, on HSE06's structure": 3.44}, "valence_band_from_the_vacuum_eV": {"HSE06": -5.59, "screened hybrid": -6.14, "r²SCAN+rVV10": -5.34, "rev-vdW-DF2": -5.16, "r²SCAN+rVV10 with spin–orbit coupling": -5.34}, "static_screening_length_in_r²SCAN+rVV10_Å": 34.8, "carriers_trapped_by_the_perfect_sheet": {"about": "In the same cells and methods, the sheet with no defect was searched for a pair of holes or of electrons that traps itself, from joined atoms and broken bonds, and in HSE06 for a single carrier, from a few distortions. A positive depth means that they are lower trapped than in the band, and a negative one that the state is metastable. No barrier to trapping was calculated, and none of this was checked against a measurement.", "states": [{"carriers": "an electron", "structure_in_HSE06": "No bond is made or broken. The sheet bends by 0.1 Å across the cell. The largest moment is 0.28 μB, on Ge.", "transition": "(0/-1)", "below_the_conduction_band_eV": {"HSE06": -0.33, "screened hybrid": 0.19}}, {"carriers": "two electrons", "structure_in_HSE06": "One S lies 0.87 Å outwards and 0.64 Å sideways from a site of S, with 2 Ge at 2.31 Å. From it, that site's other neighbours are 1 Ge at 3.06 Å. Of the host's atoms, these have drawn apart: Ge–S from 2.41 to 3.12 Å and Ge–S from 2.41 to 3.13 Å. The sheet bends by 0.4 Å across the cell.", "transition": "(0/-2)", "below_the_conduction_band_eV": {"HSE06": -0.29, "screened hybrid": 0.2, "r²SCAN+rVV10": -0.5}}, {"carriers": "a hole", "structure_in_HSE06": "No bond is made or broken. The sheet bends by 0.2 Å across the cell. The largest moment is 0.40 μB, on Ge.", "transition": "(+1/0)", "above_the_valence_band_eV": {"HSE06": -0.45, "screened hybrid": 0.01}}, {"carriers": "two holes", "structure_in_HSE06": "One S lies 0.40 Å outwards and 1.13 Å sideways from a site of S, with 3 Ge at 2.27, 2.50 and 2.58 Å. From it, that site's other neighbours are 1 Ge at 4.03 Å. The sheet bends by 0.5 Å across the cell.", "transition": "(+2/0)", "above_the_valence_band_eV": {"HSE06": -0.61, "screened hybrid": -0.24, "r²SCAN+rVV10": -0.97}}]}, "formation_energy_eV_per_formula_unit": {"HSE06": -0.44, "r²SCAN+rVV10": -0.32, "rev-vdW-DF2": -0.46}}, "formation_energy_when_neutral_eV": {"caution": "Some of these results are doubtful; see the notes after them.", "from hcp Ti": {"HSE06": 1.13, "r²SCAN+rVV10": 1.61, "rev-vdW-DF2": 2.04}, "notes_on_the_results": {"caution": ["In HSE06 the neutral adatom has moved one of the sheet's atoms 1.2 Å off its site, so this isn't a plain adatom's value. At the charge 0 the same atoms were 1.2 eV lower as another defect, in HSE06, which isn't counted."]}}, "energy_released_as_the_free_neutral_atom_joins_the_sheet_eV": {"HSE06": 2.96, "r²SCAN+rVV10": 3.26, "rev-vdW-DF2": 3.36}, "charge_with_the_Fermi_level_at_mid_gap": {"HSE06": "0", "screened hybrid": "0", "r²SCAN+rVV10": "0", "rev-vdW-DF2": "0"}, "charges_stable_within_the_gap": {"HSE06": [2, 1, 0], "screened hybrid": [2, 1, 0, -1]}, "charge_transition_levels": [{"transition": "(+2/+1)", "caution": "Some of these results are doubtful; see the notes after them.", "from_the_vacuum_eV": {"HSE06": -5.35, "screened hybrid": -5.5, "r²SCAN+rVV10": -5.6, "r²SCAN+rVV10 with spin–orbit coupling": -5.6}, "above_the_valence_band_eV": {"HSE06": 0.24, "screened hybrid": 0.64, "r²SCAN+rVV10": -0.26, "r²SCAN+rVV10 with spin–orbit coupling": -0.27}, "below_the_conduction_band_eV": {"HSE06": 2.22, "screened hybrid": 2.82, "r²SCAN+rVV10": 2.24, "r²SCAN+rVV10 with spin–orbit coupling": 2.22}, "notes_on_the_results": {"caution": ["At the charge +2 the same atoms were 1.2 eV lower as another defect, in r²SCAN+rVV10's rough search, which isn't counted. At the charge +1 the same atoms were 0.9 eV lower as another defect, in HSE06, which isn't counted."]}}, {"transition": "(+1/0)", "caution": "Some of these results are doubtful; see the notes after them.", "from_the_vacuum_eV": {"HSE06": -4.74, "screened hybrid": -4.81, "r²SCAN+rVV10": -4.66, "rev-vdW-DF2": -4.49, "r²SCAN+rVV10 with spin–orbit coupling": -4.66}, "above_the_valence_band_eV": {"HSE06": 0.85, "screened hybrid": 1.33, "r²SCAN+rVV10": 0.68, "rev-vdW-DF2": 0.67, "r²SCAN+rVV10 with spin–orbit coupling": 0.68}, "below_the_conduction_band_eV": {"HSE06": 1.6, "screened hybrid": 2.13, "r²SCAN+rVV10": 1.3, "rev-vdW-DF2": 0.99, "r²SCAN+rVV10 with spin–orbit coupling": 1.28}, "notes_on_the_results": {"caution": ["In HSE06 the neutral adatom has moved one of the sheet's atoms 1.2 Å off its site, so this isn't a plain adatom's value. At the charge +1 the same atoms were 0.9 eV lower as another defect, in HSE06, which isn't counted. At the charge 0 the same atoms were 1.2 eV lower as another defect, in HSE06, which isn't counted."]}}, {"transition": "(0/-1)", "caution": "Some of these results are doubtful; see the notes after them.", "from_the_vacuum_eV": {"HSE06": -3.04, "screened hybrid": -3.15, "r²SCAN+rVV10": -3.28, "rev-vdW-DF2": -3.33, "r²SCAN+rVV10 with spin–orbit coupling": -3.28}, "above_the_valence_band_eV": {"HSE06": 2.55, "screened hybrid": 3.0, "r²SCAN+rVV10": 2.06, "rev-vdW-DF2": 1.83, "r²SCAN+rVV10 with spin–orbit coupling": 2.05}, "below_the_conduction_band_eV": {"HSE06": -0.09, "screened hybrid": 0.46, "r²SCAN+rVV10": -0.08, "rev-vdW-DF2": -0.17, "r²SCAN+rVV10 with spin–orbit coupling": -0.1}, "notes_on_the_results": {"caution": ["In HSE06 the neutral adatom has moved one of the sheet's atoms 1.2 Å off its site, so this isn't a plain adatom's value. In HSE06 the perfect sheet's own level for trapped electrons is deeper than this one or within 0.2 eV of it, so in this step the defect holds them little better, if at all. At the charge 0 the same atoms were 1.2 eV lower as another defect, in HSE06, which isn't counted. At the charge -1 the same atoms were 0.4 eV lower as another defect, in HSE06, which isn't counted."]}}], "agreement_of_the_methods": "HSE06, r²SCAN+rVV10 and rev-vdW-DF2 agree on the sign of the formation energy from the elements, and span 0.91 eV, or 45% of the largest. HSE06, screened hybrid, r²SCAN+rVV10 and rev-vdW-DF2 agree on its charge at mid-gap. From the vacuum, the 3 functionals' (+2/+1) levels span 0.25 eV, or 10% of HSE06's gap. From the vacuum, the 4 functionals' (+1/0) levels span 0.32 eV, or 13% of HSE06's gap. From the vacuum, the 4 functionals' (0/-1) levels span 0.29 eV, or 12% of HSE06's gap.", "states": [{"charge": 2, "method": "HSE06", "net_spin_μB": 2, "structure": "One Ti lies 0.54 Å beyond the sheet's outer plane of atoms, in a hollow, with 3 S at 2.44 (×2) and 2.61 Å and 2 Ge at 2.59 and 3.34 Å. The sheet bends by 0.3 Å across the cell.", "largest_moments_μB": ["Ti 1.74"], "Bader_charges_e": ["Ti +1.36"], "one_electron_levels_in_the_gap_eV": {"HSE06": ["2.08 (×2): up, empty, 48% on Ge, 26% on S, 26% on Ti", "2.25: up, empty, 42% on Ti, 34% on Ge, 25% on S", "2.10: down, empty, 66% on Ge, 30% on S", "2.15: down, empty, 54% on Ge, 33% on S, 13% on Ti"], "r²SCAN+rVV10 with spin–orbit coupling": ["0.10: filled", "0.19: filled", "1.27: empty", "1.41: empty", "1.55 (×2): empty", "1.61: empty", "1.78: empty"]}, "charge_correction_eV": 2.77, "nearest_atoms": ["Ti 0.00 0.00 2.10", "S -1.77 1.41 1.19", "S 1.79 1.40 1.20", "Ge 0.01 -2.57 1.73", "S 0.01 -1.05 -0.28", "Ge 0.01 3.23 1.25", "Ge -1.79 0.39 -1.04", "Ge 1.81 0.39 -1.03"], "next_states_found": [{"higher_by_eV": {"HSE06": 0.25}, "net_spin_μB": 2, "structure": "One Ti lies 1.11 Å beyond the sheet's outer plane of atoms, in a hollow, with 2 S at 2.42 Å and 2 Ge at 2.65 and 3.11 Å."}]}, {"charge": 1, "method": "HSE06", "net_spin_μB": 1, "structure": "One Ge lies 0.21 Å outwards and 1.14 Å sideways from a site of Ge, with 2 S at 2.38 Å, 1 Ge at 2.69 Å and 1 Ti at 2.71 Å. From it, that site's other neighbours are 1 S at 3.74 Å. One Ti lies 0.89 Å beyond the sheet's outer plane of atoms, bridging two atoms, with 2 S at 2.26 and 2.28 Å and 2 Ge at 2.71 Å. Of the host's atoms, these have drawn apart: Ge–S from 2.41 to 3.31 Å. The sheet bends by 0.3 Å across the cell.", "largest_moments_μB": ["Ti 1.08"], "Bader_charges_e": ["Ge +0.34", "Ti +1.44"], "one_electron_levels_in_the_gap_eV": {"HSE06": ["0.09: up, filled, 51% on Ge, 31% on S, 18% on Ti", "1.88: up, empty, 60% on Ti, 22% on Ge, 17% on S", "1.94: up, empty, 55% on Ti, 25% on Ge, 21% on S", "2.16 (×2): up, empty, 40% on Ti, 35% on Ge, 24% on S", "2.34: up, empty, 47% on Ge, 29% on S, 23% on Ti", "0.15: down, filled, 60% on Ge, 29% on S, 12% on Ti", "2.20: down, empty, 46% on Ge, 29% on Ti, 25% on S", "2.25: down, empty, 43% on Ge, 33% on Ti, 24% on S", "2.29: down, empty, 52% on Ge, 33% on S, 16% on Ti", "2.42: down, empty, 36% on Ge, 36% on Ti, 28% on S"], "r²SCAN+rVV10 with spin–orbit coupling": ["0.09 (×2): filled", "1.18: empty", "1.27: empty", "1.57 (×2): empty", "1.66 (×2): empty", "1.76: empty", "1.84 (×2): empty", "1.94: empty"]}, "charge_correction_eV": 0.77, "nearest_atoms": ["Ge -0.81 0.79 1.66", "Ti 0.49 -1.53 2.20", "S 0.10 1.42 -0.45", "S 2.35 -1.10 0.99", "S -1.53 -1.43 1.14", "Ge -3.45 1.24 1.45", "Ge 0.39 -3.97 1.01", "S -1.54 3.95 1.16", "Ge 1.93 2.98 -0.89", "S 2.04 3.81 1.33", "S -3.27 1.69 -0.85", "Ge 4.00 0.66 1.48", "Ge -1.42 3.17 -1.13"], "next_states_found": [{"higher_by_eV": {"HSE06": 0.26}, "net_spin_μB": 3, "structure": "One Ti lies 1.29 Å beyond the sheet's outer plane of atoms, in a hollow, with 2 S at 2.52 Å and 2 Ge at 2.62 and 3.01 Å."}]}, {"charge": 0, "method": "HSE06", "net_spin_μB": 2, "structure": "One Ge lies 0.23 Å outwards and 1.21 Å sideways from a site of Ge, with 2 S at 2.40 Å, 1 Ge at 2.64 Å and 1 Ti at 2.71 Å. From it, that site's other neighbours are 1 S at 3.91 Å. One Ti lies 1.02 Å beyond the sheet's outer plane of atoms, bridging two atoms, with 2 S at 2.35 and 2.38 Å and 2 Ge at 2.71 and 2.74 Å. Of the host's atoms, these have drawn apart: Ge–S from 2.41 to 3.33 Å. The sheet bends by 0.3 Å across the cell.", "largest_moments_μB": ["Ti 1.80", "S 0.05"], "Bader_charges_e": ["Ge +0.28", "Ti +1.22"], "one_electron_levels_in_the_gap_eV": {"HSE06": ["0.27: up, filled, 46% on Ti, 36% on Ge, 18% on S", "0.44: up, filled, 47% on Ti, 35% on Ge, 18% on S", "0.63: up, filled, 67% on Ti, 19% on S, 14% on Ge", "2.34: up, empty, 55% on Ge, 27% on S, 18% on Ti", "0.47: down, filled, 66% on Ge, 25% on S, 9% on Ti"], "r²SCAN+rVV10 with spin–orbit coupling": ["0.26: filled", "0.37: filled", "0.82: filled", "1.02: filled", "1.78: empty", "1.94: empty"]}, "nearest_atoms": ["Ge -0.84 0.75 1.78", "Ti 0.47 -1.53 2.47", "S 0.11 1.40 -0.33", "S -1.57 -1.49 1.31", "S 2.49 -1.23 1.25", "Ge -3.41 1.28 1.55", "Ge 0.45 -3.95 1.19", "S -1.50 4.00 1.20", "Ge 1.96 2.92 -0.81", "S 2.08 3.86 1.37", "S -3.24 1.72 -0.76", "Ge 4.01 0.57 1.62"]}, {"charge": -1, "method": "HSE06", "net_spin_μB": 3, "structure": "One Ge lies 0.29 Å outwards and 1.26 Å sideways from a site of Ge, with 2 S at 2.35 and 2.54 Å, 1 Ge at 2.63 Å and 1 Ti at 2.72 Å. From it, that site's other neighbours are 1 S at 3.78 Å. One Ti lies 1.15 Å beyond the sheet's outer plane of atoms, with 2 S at 2.39 Å and 2 Ge at 2.67 and 2.72 Å. Of the host's atoms, these have drawn apart: Ge–S from 2.41 to 3.44 Å. The sheet bends by 0.3 Å across the cell.", "largest_moments_μB": ["Ti 2.04", "Ge 0.14", "Ge 0.11", "Ge 0.11", "Ge 0.06", "S 0.06", "S 0.06"], "Bader_charges_e": ["Ge +0.25", "Ti +1.05"], "one_electron_levels_in_the_gap_eV": {"HSE06": ["0.44: up, filled, 52% on Ge, 26% on S, 22% on Ti", "0.71: up, filled, 64% on Ti, 21% on Ge, 15% on S", "0.84: up, filled, 71% on Ti, 16% on Ge, 13% on S", "1.94: up, filled, 48% on Ge, 29% on Ti, 23% on S", "0.64: down, filled, 66% on Ge, 25% on S, 9% on Ti"], "r²SCAN+rVV10 with spin–orbit coupling": ["0.36: filled", "0.53: filled", "0.99: filled", "1.21: filled", "1.58: filled"]}, "charge_correction_eV": 0.65, "nearest_atoms": ["Ge -0.87 0.69 1.75", "Ti 0.49 -1.56 2.47", "S 0.13 1.51 -0.43", "S -1.42 -1.48 1.03", "S 2.35 -1.15 1.03", "Ge -3.42 1.27 1.54", "Ge 0.46 -3.87 1.13", "Ge 1.94 3.00 -0.92", "S -1.50 4.06 1.19", "S 2.08 3.92 1.30", "Ge 3.91 0.55 1.50", "S -3.24 1.77 -0.77"], "next_states_found": [{"higher_by_eV": {"HSE06": 0.16}, "net_spin_μB": 1, "structure": "One Ge lies 0.24 Å outwards and 1.26 Å sideways from a site of Ge, with 2 S at 2.36 and 2.46 Å, 1 Ge at 2.63 Å and 1 Ti at 2.74 Å. From it, that site's other neighbours are 1 S at 3.78 Å. One Ti lies 1.10 Å beyond the sheet's outer plane of atoms, with 2 S at 2.35 and 2.38 Å and 2 Ge at 2.65 and 2.74 Å. Of the host's atoms, these have drawn apart: Ge–S from 2.41 to 3.47 Å. The sheet bends by 0.3 Å across the cell."}]}], "lowest_neutral_shapes_of_the_search": [{"method": "r²SCAN+rVV10, roughly, in the small cell", "above_the_lowest_eV": 0.0, "net_spin_μB": 2, "structure": "One Ge lies 0.23 Å outwards and 1.13 Å sideways from a site of Ge, with 2 S at 2.39 and 2.43 Å, 1 Ge at 2.63 Å and 1 Ti at 2.68 Å. From it, that site's other neighbours are 1 S at 3.75 Å. One Ti lies 1.02 Å beyond the sheet's outer plane of atoms, with 2 S at 2.34 Å and 2 Ge at 2.69 Å. Of the host's atoms, these have drawn apart: Ge–S from 2.41 to 3.24 Å. The sheet bends by 0.2 Å across the cell."}, {"method": "r²SCAN+rVV10, roughly, in the small cell", "above_the_lowest_eV": 0.47, "net_spin_μB": 0, "structure": "One Ge lies 0.25 Å outwards and 1.08 Å sideways from a site of Ge, with 2 S at 2.37 and 2.43 Å, 1 Ge at 2.64 Å and 1 Ti at 2.70 Å. From it, that site's other neighbours are 1 S at 3.62 Å. One Ti lies 0.99 Å beyond the sheet's outer plane of atoms, with 2 S at 2.24 and 2.28 Å and 2 Ge at 2.52 and 2.70 Å. Of the host's atoms, these have drawn apart: Ge–S from 2.41 to 3.29 Å. The sheet bends by 0.2 Å across the cell."}, {"method": "r²SCAN+rVV10, roughly, in the small cell", "above_the_lowest_eV": 0.67, "net_spin_μB": 4, "structure": "One Ge lies 0.59 Å outwards and 0.77 Å sideways from a site of Ge, with 1 S at 2.39 Å and 1 Ti at 2.62 Å. From it, that site's other neighbours are 2 S at 3.54 and 3.57 Å. One Ti lies 0.86 Å beyond the sheet's outer plane of atoms, with 2 S at 2.35 and 2.37 Å and 2 Ge at 2.62 and 2.86 Å. The sheet bends by 0.2 Å across the cell."}, {"method": "r²SCAN+rVV10, roughly, in the small cell", "above_the_lowest_eV": 0.83, "net_spin_μB": 4, "structure": "One Ti lies 1.33 Å beyond the sheet's outer plane of atoms, in a hollow, with 2 S at 2.53 Å and 2 Ge at 2.62 and 2.75 Å."}], "the_same_neutral_atoms_as_another_defect": {"lower_by_eV": {"HSE06": 1.2, "r²SCAN+rVV10": 1.67}, "method": "HSE06", "net_spin_μB": 0, "structure": "One Ge lies 0.93 Å outwards and 0.65 Å sideways from a site of S, with 1 S at 2.18 Å, 1 Ti at 2.47 Å and 3 Ge at 2.66, 2.74 and 2.87 Å. One S lies 2.39 Å beyond the sheet's outer plane of atoms, bridging two atoms, with 2 Ge at 2.18 and 2.34 Å. One Ti lies 0.86 Å inwards and 0.82 Å sideways from a site of Ge, with 4 S at 2.45, 2.49 (×2) and 2.53 Å and 3 Ge at 2.47, 3.03 and 3.10 Å. Those two sites are 2.41 Å apart. Of the host's atoms, these have drawn apart: Ge–S from 2.40 to 3.26 Å. The sheet bends by 0.3 Å across the cell."}, "run_times": ["r²SCAN+rVV10 single point in our DFT code (48 atoms): 17 s on 4 vCPUs (AMD EPYC).", "r²SCAN+rVV10 rough relaxations of the search, up to eight in turn, in our DFT code, 27 runs (49 atoms): 97 to 8,035 s each on 4 vCPUs (AMD EPYC, Intel Xeon).", "relaxations with a learned potential, and not DFT (49 atoms): 9 s on one shared H100.", "relaxations with the learned potential PET-MAD, and not DFT (49 atoms): 109 s on 16 vCPUs (Intel Xeon).", "r²SCAN+rVV10 single point in our DFT code, 7 runs (100 to 101 atoms): 32 to 292 s each on 16 vCPUs (AMD EPYC, Intel Xeon).", "r²SCAN+rVV10 relaxation in our DFT code, 16 runs (101 atoms): 218 to 645 s each on 16 vCPUs (AMD EPYC, Intel Xeon, Intel Xeon 6975P-C).", "HSE06 single point in our DFT code (100 atoms): 12 s on one H200.", "HSE06 relaxation in our DFT code, 8 runs (101 atoms): 248 to 1,154 s each on 16 vCPUs (AMD EPYC, Intel Xeon, Intel Xeon Platinum 8488C).", "HSE06 relaxation in our DFT code, 12 runs (101 atoms): 23 to 60 s each on one H100.", "r²SCAN+rVV10 search for a lower electronic state in our DFT code, 6 runs (101 atoms): 223 to 506 s each on 16 vCPUs (AMD EPYC, Intel Xeon).", "HSE06 search for a lower electronic state in our DFT code (101 atoms): 2,844 s on 16 vCPUs (AMD EPYC).", "HSE06 search for a lower electronic state in our DFT code, 5 runs (101 atoms): 40 to 56 s each on one H100.", "screened hybrid single point in our DFT code (100 atoms): 23 s on one H200.", "screened hybrid single point with a search for a lower electronic state in our DFT code, 5 runs (101 atoms): 98 to 125 s each on one H100.", "rev-vdW-DF2 single point in our DFT code (100 atoms): 49 s on 16 vCPUs (Intel Xeon).", "rev-vdW-DF2 relaxation with a search for a lower electronic state in our DFT code, 5 runs (101 atoms): 260 to 770 s each on 16 vCPUs (AMD EPYC, Intel Xeon).", "r²SCAN+rVV10 spin–orbit single point in our DFT code (100 atoms): 9 s on one H200.", "r²SCAN+rVV10 spin–orbit single point with a search for a lower electronic state in our DFT code, 5 runs (101 atoms): 20 to 42 s each on one H100."]}